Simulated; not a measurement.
{"formula": "Pb7Cl2F12", "space_group": "P-6", "property": "piezoelectric response", "method": {"name": "r²SCAN, from the Berry phases and stresses of strained cells, the Born charges and the vibrations at Γ, at 0 K", "program": "dft", "known_error": "In our tests of r²SCAN on three crystals like wurtzite, d₃₃ was 2 to 20% from the measured one, and a soft crystal's coefficients, or those whose electrons' and atoms' parts largely cancel, can be much further off."}, "notes": ["The values leave out spin–orbit coupling.", "The remaining notes are on the crystal's structure and ground state.", "Without spin–orbit coupling, the gap in r²SCAN of a halide of Tl or Pb is typically about 10% too narrow.", "With spin–orbit coupling a gap in r²SCAN is usually too narrow, so it needn't be nearer the real one than the gap without."], "structure": {"cell": {"a": 10.253, "c": 3.972}, "sites": [["Pb", "1a", 0, 0, 0], ["Pb", "3j", 0.4147, 0.1069, 0], ["Pb", "3k", 0.1132, 0.7143, 0.5], ["Cl", "1c", "1/3", "2/3", 0], ["Cl", "1f", "2/3", "1/3", 0.5], ["F", "3j", 0.1135, 0.278, 0], ["F", "3j", 0.432, 0.3836, 0], ["F", "3k", 0.0374, 0.4254, 0.5], ["F", "3k", 0.2073, 0.1302, 0.5]], "relaxed_in": "r²SCAN", "starting_structure": "a measured one from the Crystallography Open Database"}, "values": {"largest_longitudinal_e_C_per_m2": null, "largest_longitudinal_d_pC_per_N": null, "largest_shear_d_pC_per_N": null, "size_of_hydrostatic_d_pC_per_N": null, "largest_longitudinal_g_mV_m_per_N": null, "largest_thickness_coupling_k2_percent": null, "largest_shear_thickness_coupling_k2_percent": null, "largest_clamped_film_e31f_C_per_m2": null, "largest_harvesting_figure_GPa": null, "e_C_per_m2": null, "d_pC_per_N": null}, "ground_state": {"method": "r²SCAN", "program": "dft", "energy_above_hull_meV_per_atom": 0, "magnetic_order": "none"}, "notes_on_the_results": {"notes": ["No reliable coefficients were found. A vibration at Γ is imaginary, at 41i cm⁻¹, so in r²SCAN the crystal would distort, unless zero-point motion or heat holds it. The response to a strain is given only at a minimum. That vibration's kinetic energy is 82% Pb and 17% F. Moving the atoms along the vibration at 41i cm⁻¹ would lower the space group to P3."]}, "run_times": {"this_property": ["r²SCAN DFPT Γ-point phonons, permittivity and Born charges with their ground state (21 atoms, 54 k-points, further k-points of its own for the field's response): 71 s on 16 vCPUs (AMD EPYC)."]}}